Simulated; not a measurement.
{"formula": "Tl2MoI4Cl2", "space_group": "P-1", "property": "orbital make-up of the electronic states", "method": {"name": "r²SCAN+U+rVV10 (U = 2.7 eV on Mo), with Löwdin's projections of the states", "program": "our DFT code", "known_error": "In our tests on eleven compounds of Cr to Ni, VASP's U, which acts on other orbitals than our DFT code's, gave the d states 1 to 9 points more of the valence edge, in one made the lowest empty state another band's, and moved the d states' centre up by up to 0.4 eV and the anion's p down by up to 0.6 in the five where those were compared, while another choice of orbitals often changes a share by 10 to 60% of itself."}, "notes": ["Our DFT code projects the states on free atoms' orbitals, made orthogonal by Löwdin's method, and our own script averages over energy, so counts and shares are approximate.", "A shell's centre is the mean energy of the middle 80% of its filled states, over all its element's atoms, and its marks are the means around their 10% and 90% points. Its count includes its share of the bonds, so a formally empty shell has one too.", "Energies are from the valence-band top, and states are counted down to −17 eV. A shell may have gaps between its marks, so its centre is a mean and needn't be a level. Weight in a distant band can pull a mark far out, and the centre too.", "The U lowers the filled states of the shell that it acts on and raises the empty ones, so these figures depend on its size.", "The shares of the highest filled and the lowest empty state are means over any states that are degenerate with them. Those within 0.3 eV can differ, since a flatter band nearby can outweigh that state.", "The rest of the states lies in shells that aren't named, such as most elements' outer s, or in no orbital, as between the atoms. Most metals' empty p shells aren't projected on, so their neighbours' counts and shares take in part of that weight.", "These states are calculated without spin–orbit coupling, which would split I 5p and Tl 6p.", "The remaining notes are on the crystal's structure and ground state.", "r²SCAN+U+rVV10 can choose the wrong magnetic order, or give one to a crystal that really has none."], "caution": "The crystal's structure or ground state is in some doubt; see the notes after the results.", "structure": {"cell": {"a": 6.224, "b": 6.914, "c": 7.438, "alpha": 105.81, "beta": 93.45, "gamma": 98.63}, "sites": [["Tl", "2i", 0.1663, 0.7501, 0.4338], ["Mo", "1a", 0, 0, 0], ["I", "2i", 0.2057, 0.6554, 0.9436], ["I", "2i", 0.3057, 0.2229, 0.3141], ["Cl", "2i", 0.229, 0.1237, 0.7843]], "relaxed_in": "r²SCAN+U+rVV10 (U = 2.7 eV on Mo)", "starting_structure": "a calculated one from the Alexandria database"}, "values": {"filled_shells": {"Tl 6s": {"electrons_per_atom": 2.0, "centre_eV": -3.92, "lower_mark_eV": -5.2, "upper_mark_eV": -0.8}, "Tl 6p": {"electrons_per_atom": 0.9, "centre_eV": null, "lower_mark_eV": null, "upper_mark_eV": -0.8}, "Mo 4d": {"electrons_per_atom": 4.7, "centre_eV": -2.77, "lower_mark_eV": -5.5, "upper_mark_eV": -0.7}, "I 5p": {"electrons_per_atom": 5.1, "centre_eV": -1.72, "lower_mark_eV": -3.6, "upper_mark_eV": -0.4}, "Cl 3p": {"electrons_per_atom": 5.4, "centre_eV": -2.56, "lower_mark_eV": -4.3, "upper_mark_eV": -0.9}}, "shares_within_0.3_eV_of_the_valence_band_top_percent": {"I 5p": 74, "Mo 4d": 8, "Cl 3p": 8, "Tl 6s": 7, "Tl 6p": 2, "the rest": 1}, "shares_within_0.3_eV_of_the_conduction_band_bottom_percent": {"I 5p": 88, "Mo 4d": 5, "Cl 3p": 3, "Tl 6p": 2, "Tl 6s": 1, "the rest": 2}, "shares_of_the_highest_filled_state_percent": {"I 5p": 80, "Mo 4d": 7, "Tl 6s": 5, "Cl 3p": 5, "Tl 6p": 2, "the rest": 1}, "shares_of_the_lowest_empty_state_percent": {"I 5p": 91, "Cl 3p": 6, "Tl 6p": 2, "the rest": 2}}, "ground_state": {"method": "r²SCAN+U+rVV10", "program": "our DFT code", "energy_above_hull_meV_per_atom": 67, "magnetic_order": "antiferromagnetic", "kind_of_order_is_decided_in_this_method": false}, "notes_on_the_results": {"notes": ["Part of Tl 6p lies far down, among the s bands, which pull its lower mark down to −13.2 eV, and can pull its centre too, which comes out at −4.22 eV, so neither is given as a value.", "The remaining notes are on the crystal's structure and ground state.", "The crystal's relaxation began in space group C2/m with 9 atoms in the primitive cell, and didn't keep that symmetry.", "The magnetic order is undecided, since the lowest states are too close to rank with confidence.", "The gap depends on the order: in r²SCAN+U+rVV10 and on the same k-points, another state, with a net moment of 2.0 μB per formula unit, has a gap that is 0.07 eV narrower.", "Against the structure on which the magnetic orders were first compared, the lowest one's relaxation strains the crystal by up to 10.6% and shifts atoms by up to 0.80 Å.", "The gap in r²SCAN+U+rVV10 may be too narrow, but a U on Mo or W can also open a gap in a crystal that is really a metal."]}, "run_times": {"this_property": ["Our DFT code, r²SCAN+U+rVV10 single point with density of states (18 atoms, 75 k-points, 324-point k-mesh for the density of states, spin-polarised): 6.5 min on 16 vCPUs (Intel Xeon)."]}}